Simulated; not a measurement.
{"formula": "KNa4Br5", "space_group": "C2/m", "property": "effective masses", "method": {"name": "r²SCAN+rVV10 without spin–orbit coupling or phonons, as the bare bands' conductivity masses, averaged over each edge's carriers at 300 K", "program": "The DFT code and BoltzTraP2 26.3.1", "known_error": "In our tests against HSE06 with spin–orbit coupling, r²SCAN's mean masses were 8% off for the electrons of 12 semiconductors and 13% off for the holes of nine, which were mostly too light."}, "notes": ["A carrier's mass is the harmonic mean over directions.", "The distance to the next band is the least at one k-point, among the states within 0.1 eV of the edge.", "The remaining notes are on the crystal's structure and ground state.", "The gap of a halide in r²SCAN+rVV10 is typically 25 to 35% too narrow, by our tests."], "structure": {"cell": {"a": 14.152, "b": 4.249, "c": 10.49, "beta": 119.52}, "sites": [["K", "2a", 0, 0, 0], ["Na", "4i", 0.2017, 0, 0.7928], ["Na", "4i", 0.4036, 0, 0.5995], ["Br", "2c", 0, 0, 0.5], ["Br", "4i", 0.2055, 0, 0.3139], ["Br", "4i", 0.3905, 0, 0.111]], "relaxed_in": "r²SCAN+rVV10", "starting_structure": "a calculated one from the Alexandria database"}, "values": {"electron_mass_mₑ": 0.34, "electron_masses_by_direction_mₑ": {"at 12° from the normal to the bc plane": 0.35, "across that direction": 0.34}, "electron_density_of_states_mass_mₑ": 0.34, "effective_density_of_conduction_states_at_300_K_per_cm3": 5e+18, "conduction_bottom_at": "Γ", "distance_to_the_next_conduction_band_eV": 2.0, "hole_mass_mₑ": 2.8, "hole_masses_by_direction_mₑ": {"along b": 2.6, "at 6° from the normal to the ab plane": 2.9, "at 6° from a": 3.0}, "hole_density_of_states_mass_mₑ": 5.2, "effective_density_of_valence_states_at_300_K_per_cm3": 2.9e+20, "valence_top_at": "Γ", "distance_to_the_next_valence_band_eV": 0.0}, "ground_state": {"method": "r²SCAN+rVV10", "program": "dft", "energy_above_hull_meV_per_atom": 14, "magnetic_order": "none"}, "notes_on_the_results": {"notes": ["Two bands meet at the valence top, to within 5 meV."]}, "run_times": {"this_property": ["r²SCAN+rVV10 single point with band energies, 6 runs (10 atoms, 36 k-points): from 5 s (bands at 55 k-points) to 18 s (bands at 320 k-points) on 16 vCPUs, summing to 61 s.", "BoltzTraP2, band interpolation and Boltzmann transport (10 atoms, 9 bands, 595 irreducible k-points): 36 s on 4 vCPUs (AMD EPYC).", "Together these used 19 vCPU-minutes."]}}